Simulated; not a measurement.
{"formula": "CsK2Np3S8", "space_group": "Pc", "property": "Bader charges", "method": {"name": "r²SCAN+rVV10, with Bader's analysis of the density", "program": "our DFT code", "known_error": "In our tests on over 100 crystals, our DFT code's and VASP's mean charges of an element differed by 0.01 e in the median, and by about 0.3 e at most, in perchlorates, where our DFT code's match a calculation with all the electrons."}, "notes": ["Sites are numbered by element in the order of the structure's list, and are given only where an element's atoms differ by 0.05 e or more.", "A Bader charge is not an oxidation state: in a salt it's usually smaller, and in an alloy it also counts how the atoms share the space.", "Our own script averages the atoms' charges, and gives any maximum of the density on a bond between two like atoms of a non-metal or metalloid to those atoms.", "The values leave out spin–orbit coupling.", "The remaining notes are on the crystal's structure and ground state.", "A partly filled 5f shell has several states in r²SCAN, and a calculation can end in one that is up to 0.1 eV per atom above the lowest, with another gap and another ranking of the magnetic orders. An order of the 5f electrons can distort a crystal far more here than it really does: in our tests it strained a cubic one by 3.5%.", "The ground state's moments on neptunium are the spins alone, without the orbital moments that spin–orbit coupling brings. The real moments on neptunium, and their order, may be quite different, or they may vanish.", "r²SCAN puts the filled 5f levels of neptunium too high and the empty ones too low, so the real gap may be much wider than r²SCAN's.", "r²SCAN+rVV10 can choose the wrong magnetic order, or give one to a crystal that really has none."], "caution": "The crystal's structure or ground state is in some doubt; see the notes after the results.", "structure": {"cell": {"a": 8.743, "b": 8.128, "c": 14.259, "beta": 118.13}, "sites": [["Cs", "2a", 0, 0.2488, 0], ["K", "2a", 0.0829, 0.2491, 0.3782], ["K", "2a", 0.1894, 0.2482, 0.7564], ["Np", "2a", 0.582, 0.2512, 0.3791], ["Np", "2a", 0.5832, 0.4995, 0.1277], ["Np", "2a", 0.584, 0.001, 0.6284], ["S", "2a", 0.3928, 0.243, 0.6327], ["S", "2a", 0.4002, 0.482, 0.4167], ["S", "2a", 0.4051, 0.0168, 0.4214], ["S", "2a", 0.4082, 0.2465, 0.1623], ["S", "2a", 0.7556, 0.0226, 0.333], ["S", "2a", 0.759, 0.4753, 0.3365], ["S", "2a", 0.7712, 0.2414, 0.1246], ["S", "2a", 0.7728, 0.2481, 0.6]], "relaxed_in": "r²SCAN+rVV10", "starting_structure": "a calculated one from the Alexandria database"}, "values": {"mean_charges_e": {"Cs": 0.82, "K": 0.84, "Np": 2.05, "S": -1.08}, "charges_of_unlike_sites_e": {"S1": -1.06, "S2": -1.13, "S3": -1.06, "S4": -1.11, "S5": -1.02, "S6": -1.08, "S7": -1.02, "S8": -1.16}, "mean_basin_volumes_Å3": {"Cs": 40.0, "K": 23.2, "Np": 19.3, "S": 35.1}}, "ground_state": {"method": "r²SCAN+rVV10", "program": "our DFT code", "energy_above_hull_meV_per_atom": 114, "magnetic_order": "ferromagnetic", "kind_of_order_is_decided_in_this_method": false}, "notes_on_the_results": {"notes": ["The basins leave out 5% of the cell, where the density is under 0.001 electrons per bohr³.", "The remaining notes are on the crystal's structure and ground state.", "The crystal's relaxation began in space group R3m with 14 atoms in the primitive cell, and didn't keep that symmetry.", "The magnetic order is undecided, since an order that lay near or below parallel spins in rougher runs has no final run on this structure.", "The ground state's band edges weren't searched for again with spin–orbit coupling, so its gap with that may be too wide."]}, "run_times": {"this_property": ["Our DFT code, r²SCAN+rVV10 single point with Bader charges (28 atoms, 48 k-points, spin-polarised): 74 min on 16 vCPUs (Intel Xeon)."]}}